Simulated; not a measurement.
{"formula": "Mg4Rh3Au", "space_group": "R-3m", "property": "Mössbauer parameters", "of": {"nucleus": "197Au"}, "method": {"name": "r²SCAN", "program": "dft", "known_error": "Those of linear gold(I) were 11 to 38% too small, and those of square-planar gold(III) up to 1.9 mm/s off, most of all where the measured one is near zero."}, "notes": ["Spin–orbit coupling is left out, which can move the gradients at and beside Au. In our tests it moved some heavy elements' by next to nothing, and Bi's in Bi₂Se₃ by over half.", "The line was fitted to shifts from −1.47 to +2.45 mm/s, so one outside that range may be further off."], "structure": {"cell": {"a": 4.417, "c": 21.583}, "sites": [["Mg", "6c", 0, 0, 0.1217], ["Mg", "6c", 0, 0, 0.3718], ["Rh", "3a", 0, 0, 0], ["Rh", "6c", 0, 0, 0.248], ["Au", "3b", 0, 0, 0.5]], "relaxed_in": "r²SCAN", "starting_structure": "a calculated one from the Alexandria database"}, "values": {"sites": {"Au": {"isomer_shift_mm_per_s": null, "quadrupole_splitting_mm_per_s": 0.34, "Vzz_1e21_V_per_m2": 3.23, "asymmetry": 0, "Vzz_axis": "along c (towards a neighbouring Mg)"}}}, "ground_state": {"method": "r²SCAN", "program": "dft", "energy_above_hull_meV_per_atom": 0, "magnetic_order": "none"}, "notes_on_the_results": {"notes": ["The parameters are for atoms at rest. Velocities are for the γ ray of 77.3 keV. The splitting has the sign of eQVzz, for the ground level's tabulated quadrupole moment Q of +547 mb (Stone, IAEA, INDC(NDS)-0833, 2021).", "At Au the isomer shift comes out as +3.52 mm/s.", "By Löwdin's projections in the DFT code, Au's d orbitals hold 9.78 electrons, and dxy + dx²−y² − (dxz + dyz)/2 − dz² is 0.00, with z along the axis of Vzz. These counts move charge from anions to cations, so they compare only between sites with like neighbours, and to about 0.03 electron. A positive imbalance makes Vzz more positive, but uneven p orbitals, which aren't counted, often outweigh it.", "The isomer shift is against a source in Pt, from the density at the nucleus by a straight line that is fitted to the measured shifts of 12 sites. It misses those by nearly a fifth of their range, so the shift isn't given as a value."]}, "run_times": {"this_property": ["r²SCAN single point with electric field gradients (8 atoms, 4,000 k-points): 91 s on 4 vCPUs (Intel Xeon).", "r²SCAN single point with electric field gradients on a coarser k-mesh as a check (8 atoms, 1,728 k-points): 25 s on 4 vCPUs (Intel Xeon).", "r²SCAN single point (8 atoms, 864 k-points): 20 s on 4 vCPUs (AMD EPYC).", "Together these used 9.1 vCPU-minutes."]}}